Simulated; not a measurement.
{"formula": "Zn2Te3O8", "space_group": "C2/c", "property": "Seebeck coefficient against doping and temperature", "of": {"carriers": "holes"}, "method": {"name": "Boltzmann equation at a constant relaxation time, on HSE06's bands with spin–orbit coupling, as our own script fitted them to its levels and r²SCAN's", "program": "The DFT code and BoltzTraP2 26.3.1", "known_error": "In our only tests with gaps over 1 eV in r²SCAN, on three oxides and TiCoSb, whose gaps reach 2.2 eV, it fell short of all 14 measured coefficients, typically by a third."}, "notes": ["BoltzTraP2 interpolated the bands from 299 k-points that symmetry leaves distinct, and misses further points near the edges by about 2 meV.", "Each mass is that of one parabolic band with as many holes and the same conductivity or Seebeck coefficient.", "The values without an axis are for grains of all orientations side by side. In so low a symmetry the axes are the conductivity's principal ones, which are found anew at each doping and temperature.", "While one sign of carrier conducts, the coefficient depends on how the relaxation time changes with energy, and not on its length. The second set of values has scattering in proportion to the density of states, which in doped crystals missed measurements by more, nearly always falling short, and sometimes had the wrong sign.", "The highest power factor is sought among the dopings of 10¹⁷ to 10²¹ per cm³ that give the coefficient the carriers' own sign, and leave the Fermi level within 0.5 eV of the gap.", "Doping only moves the Fermi level in the static crystal's bands, which is crude at 10²¹ per cm³. Phonon drag and polarons are left out, and whether the crystal can be so doped or so heated isn't calculated.", "The remaining notes are on the crystal's structure and ground state.", "The gap in r²SCAN is typically 20 to 30% too narrow, by our tests."], "values": {"net_doping_per_cm3": [1e+18, 1e+19, 1e+20, 1e+21], "seebeck_coefficient_microvolt_per_K": {"300 K": [639, 440, 243, 60], "600 K": [716, 518, 321, 134], "900 K": [770, 572, 375, 184]}, "seebeck_coefficient_with_scattering_by_density_of_states_microvolt_per_K": {"300 K": [590, 393, 200, 10], "600 K": [669, 471, 273, 79], "900 K": [722, 524, 326, 133]}, "seebeck_coefficient_by_axis_microvolt_per_K": {"best conducting": {"300 K": [633, 435, 238, 51], "600 K": [707, 509, 311, 123], "900 K": [761, 563, 365, 174]}, "second": {"300 K": [638, 439, 242, 62], "600 K": [714, 516, 318, 130], "900 K": [764, 566, 368, 176]}, "third": {"300 K": [673, 474, 275, 93], "600 K": [759, 561, 364, 179], "900 K": [813, 615, 417, 225]}}, "conductivity_over_relaxation_time_1e18_per_ohm_m_s": {"300 K": [0.02, 0.2, 1.9, 12], "600 K": [0.011, 0.11, 1.1, 7.9], "900 K": [0.007, 0.07, 0.68, 5.7]}, "conductivity_over_relaxation_time_by_axis_1e18_per_ohm_m_s": {"best conducting": {"300 K": [0.037, 0.36, 3.5, 21], "600 K": [0.019, 0.19, 1.8, 13], "900 K": [0.012, 0.12, 1.1, 9.2]}, "second": {"300 K": [0.017, 0.17, 1.6, 10], "600 K": [0.0094, 0.093, 0.9, 6.8], "900 K": [0.0059, 0.058, 0.57, 4.8]}, "third": {"300 K": [0.006, 0.06, 0.61, 4.9], "600 K": [0.0045, 0.045, 0.44, 3.8], "900 K": [0.0035, 0.035, 0.35, 3.2]}}, "fermi_level_below_the_valence_band_top_eV": {"300 K": [-0.13, -0.08, -0.01, 0.08], "600 K": [-0.34, -0.22, -0.1, 0.04], "900 K": [-0.56, -0.38, -0.2, -0.01]}, "conductivity_mass_in_electron_masses": {"300 K": [1.4, 1.4, 1.5, 2.3], "600 K": [2.6, 2.6, 2.7, 3.6], "900 K": [4.0, 4.1, 4.1, 4.9]}, "seebeck_mass_in_electron_masses": {"300 K": [3.1, 3.1, 3.0, 2.0], "600 K": [2.8, 2.8, 2.8, 2.6], "900 K": [2.9, 2.9, 2.8, 2.8]}, "highest_power_factor_over_relaxation_time_1e10_W_per_m_K2_s": {"300 K": 12, "600 K": 16, "900 K": 19}, "doping_at_that_power_factor_per_cm3": {"300 K": 2e+20, "600 K": 5e+20, "900 K": 1e+21}, "seebeck_coefficient_at_that_power_factor_microvolt_per_K": {"300 K": 185, "600 K": 190, "900 K": 187}, "gap_of_these_bands_eV": 4.71}, "structure": {"cell": {"a": 12.696, "b": 5.192, "c": 11.833, "beta": 99.71}, "sites": [["Zn", "8f", 0.2275, 0.2197, 0.3427], ["Te", "4e", 0, 0.8664, 0.25], ["Te", "8f", 0.1368, 0.2035, 0.0534], ["O", "8f", 0.0815, 0.0908, 0.3545], ["O", "8f", 0.1133, 0.1037, 0.6411], ["O", "8f", 0.1971, 0.388, 0.1863], ["O", "8f", 0.2355, 0.5179, 0.4624]], "relaxed_in": "r²SCAN", "starting_structure": "a measured one from the Crystallography Open Database"}, "ground_state": {"method": "r²SCAN", "program": "dft", "energy_above_hull_meV_per_atom": 0, "magnetic_order": "none"}, "notes_on_the_results": {"notes": ["The bands are r²SCAN's, corrected by a fit to HSE06's own levels at 60 k-points. Near the edges the fit misses a point that is left out of it by about 29 meV, on average.", "The bands have a gap of 4.71 eV, against a gap of 3.86 eV in r²SCAN with spin–orbit coupling.", "Within 0.3 eV of their top, the valence bands have maxima at a point near k = (0, 0.55, 0) (2 valleys), at a point near k = (0.42, 0.49, 0.39) (4 valleys, 0.12 eV lower), at a point near k = (0, 0.31, 0) (2 valleys, 0.19 eV lower), at a point near k = (0.4, 0.43, 0.14) (4 valleys, 0.25 eV lower) and further off at other points. Here k is in the reciprocal axes of the conventional cell. Near the valence band's top the fit misses one of HSE06's own levels by 65 meV, so a valley there may be only the fit's, and the holes' masses and coefficients may be well off. Valleys with a barrier of under 15 meV between them count as one."]}, "run_times": {"this_property": ["r²SCAN+SOC single point with band energies, 10 runs (26 atoms, 24 k-points): from 15 s (bands at 6 k-points) to 61 s (bands at 43 k-points) on 16 vCPUs (AMD EPYC), summing to 7.2 min.", "Gaussian-process model of a hybrid's correction to the bands, 5 runs: 1 to 4 s each on 4 vCPUs (AMD EPYC), summing to 13 s.", "HSE06+SOC single point with band energies, 9 runs (26 atoms, 15 k-points, bands at 6 k-points, light settings): 87 s to 1.8 min each on 32 vCPUs (AMD EPYC), summing to 15 min.", "BoltzTraP2, band interpolation and Boltzmann transport (26 atoms, 18 bands, 299 irreducible k-points): 4 s on 4 vCPUs (AMD EPYC).", "BoltzTraP2, band interpolation and search for valleys (26 atoms, 18 bands, 299 irreducible k-points): 3 s on 4 vCPUs (AMD EPYC).", "Together these used 9.8 vCPU-hours."]}}